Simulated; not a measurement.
{"formula": "CaRuZn", "space_group": "Imma", "property": "optical response and colour of a metal", "method": {"name": "r²SCAN", "program": "dft", "known_error": "In our tests on 21 metals, its reflectance near 633 nm missed the measured one by 4 percentage points in the median, but by 19 to 28 in copper, TiN and AuAl₂, and in an earlier test by 38 in VN."}, "notes": ["The spectrum is that of independent particles, without local fields or spin–orbit coupling. The free electrons' damping isn't calculated, but taken as 0.1 eV. The transitions between bands are smeared by 0.1 eV, and their lifetimes, which would smooth peaks and dips, are left out.", "A reflectance is a flat surface's at normal incidence, and the colour is that of its mirror reflection in daylight. They and ε are means over polarisations. The film is free-standing and has that mean ε, and the sunlight is AM1.5G. The sphere is far smaller than the wavelength, and a value for a range is a mean over photon energy.", "The lowest plasmon is taken as the first energy at which ε₁ rises through zero with an ε₂ under 2, or under 5 if that zero is sharp. The strongest peak of energy loss can lie far higher. Over 8 eV ε₁ often grazes zero, so the plasmon can be many eV wide, and another zero could have counted. Its energy hasn't been tested against measurement."], "values": {"unscreened_plasma_energy_of_free_electrons_eV": 4.29, "least_unscreened_plasma_energy_over_polarisations_eV": 3.57, "polarisation_of_plasmon_and_onset": "along a", "lowest_plasmon_eV": 13.39, "interband_onset_eV": null, "reflectance_percent": {"450 nm": 57, "550 nm": 59, "633 nm": 59, "650 nm": 58}, "permittivity_at_633_nm": {"ε1": -6.1, "ε2": 20}, "interband_ε2": {"0.5 eV": 44, "0.75 eV": 44, "1 eV": 41, "1.25 eV": 31, "1.5 eV": 21, "2 eV": 19, "3 eV": 10, "5 eV": 4.2}, "plasmonic_quality_−ε1/ε2_at_633_nm": 0.3, "colour_CIELAB": {"L*": 81, "a*": -1, "b*": 2, "C*": 2}, "sunlight_absorbed_by_an_opaque_piece_percent": 39, "daylight_through_a_10_nm_film_percent": 26, "width_of_hyperbolic_range_eV": 0.0, "absorption_of_a_small_sphere_in_water_um2_per_um3": {"400 to 700 nm": 18, "700 to 1350 nm": 5.5}, "mean_interband_ε2_from_800_to_2500_nm": 36}, "structure": {"cell": {"a": 5.154, "b": 5.453, "c": 7.675}, "sites": [["Ca", "4e", 0, 0.25, 0.617], ["Ru", "4c", 0.25, 0.25, 0.25], ["Zn", "4a", 0, 0, 0]], "relaxed_in": "r²SCAN", "starting_structure": "a calculated one from the Alexandria database"}, "ground_state": {"method": "r²SCAN", "program": "dft", "energy_above_hull_meV_per_atom": 0, "magnetic_order": "none"}, "notes_on_the_results": {"notes": ["The DFT code found the electrons' ground state again for the spectrum, with its own PAW datasets, at the structure that an earlier build had relaxed. The spectrum's ε₁ includes, at each photon energy, the part from the empty bands above those that are summed, and from the atoms' cores where their datasets allow that.", "The free electrons' plasma energy is 4.29 eV (5.4 along a, 3.6 along b and 3.6 along c). The plasmon is given for light polarised along a, where the crystal conducts best. That polarisation's ε₁ first rises through zero at 7.01 eV, but with an ε₂ of 3.0 that is too damped to count as a plasmon. With such a loss a zero counts only if its width is under a fifth of its energy, and this one's width is 2.45 eV. The lowest zero that is sharp, or has little loss, is the plasmon at 13.39 eV. By axis, the lowest plasmons are: none under 8 eV (a zero at 7.01 eV is too damped) along a, 6.07 eV (a zero at 0.70 eV is too damped) along b and none under 8 eV (a zero at 0.61 eV is too damped) along c.", "For light polarised along a, the ε₂ of the transitions between bands is already over 1 at 0.3 eV, the lowest energy that is looked at, so no onset is given. A clear window, in which it stays under 1 just above the plasmon, is looked for only where the plasmon lies under 5 eV.", "At 633 nm, by axis, ε is −17 + 24i along a, 4.8 + 14i along b and −6.4 + 22i along c. Depending on the polarisation, it reflects 72% along a, 44% along b and 61% along c, a contrast of 28 points.", "The absorption of a small sphere of it in water has no strong, clear peak between 0.5 and 5 eV, but rises to 116 μm² per μm³ by 5 eV. The sphere's plasmon needs ε₁ near −3.5 and a small ε₂.", "From 1.47 eV to 3.36 eV, ε₁ is negative for one polarisation and positive for another, and that is the widest of several such stretches. But to count as hyperbolic it has to be larger in size than ε₂ in both, and no such range is 0.05 eV wide. Within that stretch it comes nearest at 2.16 eV, where ε is −15 + 17i along a, 5.9 + 15i along b and −6.1 + 18i along c.", "ε₁ only grazes zero at the plasmon of 13.39 eV, so a small change in ε₁ would remove that crossing. At energies just above the plasmon it stays under 0.01, and it turns negative again at 13.53 eV. Its widest positive stretch after that is from 14.43 eV to the spectrum's end, at 24.00 eV."]}, "run_times": {"this_property": ["r²SCAN single point with independent-particle optics (6 atoms, 576 k-points, 55 empty bands, k·p interpolation between 288 of the k-points): 40 s on 16 vCPUs (Intel Xeon)."]}}